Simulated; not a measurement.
{"formula": "YAgZn", "space_group": "P6_3/mmc", "property": "optical response and colour of a metal", "method": {"name": "r²SCAN", "program": "dft", "known_error": "In our tests on 21 metals, its reflectance near 633 nm missed the measured one by 4 percentage points in the median, but by 19 to 28 in copper, TiN and AuAl₂, and in an earlier test by 38 in VN."}, "notes": ["The spectrum is that of independent particles, without local fields or spin–orbit coupling. The free electrons' damping isn't calculated, but taken as 0.1 eV. The transitions between bands are smeared by 0.1 eV, and their lifetimes, which would smooth peaks and dips, are left out.", "A reflectance is a flat surface's at normal incidence, and the colour is that of its mirror reflection in daylight. They and ε are means over polarisations. The film is free-standing and has that mean ε, and the sunlight is AM1.5G. The sphere is far smaller than the wavelength, and a value for a range is a mean over photon energy.", "r²SCAN puts the filled d bands of Ag too high, so any transitions from them begin too low, in a true metal by some tenths of an eV.", "The lowest plasmon is taken as the first energy at which ε₁ rises through zero with an ε₂ under 2, or under 5 if that zero is sharp. The strongest peak of energy loss can lie far higher. Over 8 eV ε₁ often grazes zero, so the plasmon can be many eV wide, and another zero could have counted. Its energy hasn't been tested against measurement."], "values": {"unscreened_plasma_energy_of_free_electrons_eV": 5.22, "polarisation_of_plasmon_and_onset": "none, as they are those of the mean ε", "lowest_plasmon_eV": 12.24, "interband_onset_eV": null, "reflectance_percent": {"450 nm": 43, "550 nm": 67, "633 nm": 74, "650 nm": 74}, "permittivity_at_633_nm": {"ε1": -12, "ε2": 9.3}, "interband_ε2": {"0.5 eV": 56, "0.75 eV": 57, "1 eV": 30, "1.25 eV": 16, "1.5 eV": 18, "2 eV": 8.3, "3 eV": 5.0, "5 eV": 5.4}, "plasmonic_quality_−ε1/ε2_at_633_nm": 1.3, "colour_CIELAB": {"L*": 85, "a*": -2, "b*": 22, "C*": 22}, "sunlight_absorbed_by_an_opaque_piece_percent": 31, "daylight_through_a_10_nm_film_percent": 46, "width_of_hyperbolic_range_eV": 0.0, "absorption_of_a_small_sphere_in_water_um2_per_um3": {"400 to 700 nm": 37, "700 to 1350 nm": 4.4}, "mean_interband_ε2_from_800_to_2500_nm": 35}, "structure": {"cell": {"a": 4.562, "c": 6.989}, "sites": [["Y", "2a", 0, 0, 0], ["Ag", "2c", "1/3", "2/3", 0.25], ["Zn", "2d", "1/3", "2/3", 0.75]], "relaxed_in": "r²SCAN", "starting_structure": "a calculated one, made by putting other elements into a structure from the Materials Project or the Crystallography Open Database and relaxing it with the learned potential PET-OMat"}, "ground_state": {"method": "r²SCAN", "program": "dft", "energy_above_hull_meV_per_atom": 38, "magnetic_order": "none"}, "notes_on_the_results": {"notes": ["The mean ε₁ first rises through zero at 3.30 eV, but with an ε₂ of 4.8 that is too damped to count as a plasmon. With such a loss a zero counts only if its width is under a fifth of its energy, and this one's width is 1.87 eV. The lowest zero that is sharp, or has little loss, is the plasmon at 12.24 eV.", "Up to 8 eV, the mean ε₂ of the transitions between bands has local peaks of 7.0 at 4.1 eV and 9.6 at 5.6 eV. It is already over 1 at 0.3 eV, the lowest energy that is looked at, so no onset is given. A clear window, in which it stays under 1 just above the plasmon, is looked for only where the plasmon lies under 5 eV.", "At 633 nm, depending on the polarisation, it reflects 76% across c and 69% along c, a contrast of 8 points by the unrounded values.", "Between 0.5 and 5 eV, a small sphere of it in water absorbs with its most prominent peak at 2.58 eV, where its cross-section for each volume is 59 μm² per μm³ and ε is −2.8 + 3.7i for the polarisation that absorbs most. The sphere's plasmon needs ε₁ near −3.5 and a small ε₂.", "From 2.93 eV to 4.78 eV, ε₁ is negative for one polarisation and positive for another, and that is the widest of several such stretches. But to count as hyperbolic it has to be larger in size than ε₂ in both, and no such range is 0.05 eV wide. Within that stretch it comes nearest at 3.76 eV, where ε is 3.2 + 6.3i across c and −2.6 + 5.3i along c."]}, "run_times": {"this_property": ["r²SCAN single point with independent-particle optics (6 atoms, 700 k-points, 91 bands, k·p interpolation between the k-points): 52 s on 4 vCPUs (AMD EPYC)."]}}